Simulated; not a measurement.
{"subject": "Diffusion of As in place of Si, with one Si vacancy, along the coincidence interface of C54 TiSi2(001) with Ti-terminated TiN(111)", "series": ["Vacancies, alone or with a guest, diffusing along the coincidence interface of C54 TiSi2(001) with Ti-terminated TiN(111), in which the moving element changes", "Diffusion of As in place of Si, with one Si vacancy, along interfaces of TiSi2 (C54), in which the liner or cap changes"], "method": "Plane-wave PAW r²SCAN, at a cutoff of 510 eV, with no spin–orbit coupling, zero-point energy, tunnelling or entropy. The periodic cell has 259 sites and one defect, 12.6 Å from its images. Its size is fixed, as are the atoms at its second interface, 13.0 Å away through the TiSi2 and 9.7 Å on the other side. The perfect crystal's cell has 96 sites, and meshes that are about as dense. A learned potential proposed the defect's forms and the hops between them, some of several atoms at once, from 4.5 Å into the TiSi2, where heights are negative, to 1.0 Å beyond the interface. The guest wasn't tried on the sites of the TiN or inside that, where it may lie lower. An optimiser of ours then relaxed on r²SCAN's forces the forms that might be lowest, and the forms and saddles of the lowest routes, aiming at 0.03 eV/Å, on 4 k-points and with a Gaussian smearing of 0.25 eV. Those runs had no spin. It passed by those of the host's hops that the potential, corrected by the case's DFT results, put about 0.3 eV or more under their route's top. For some lesser hop it found only a path that stays under the route's top, and no saddle. Hops in which atoms pass from site to site in a ring round the cell, or that take an antisite about half its width from the rest of the defect, were left out. Each relaxed hop was traced from end to end, in steps that move no atom by more than about 1 Å, so a short one may have no points but its ends and its top. No frequencies were calculated. Each energy is a single point on 19 k-points, with a search for lower electronic states, extrapolated from a smearing of 0.15 eV. There the program solves a few k-points and interpolates to the rest, and the search's trials take a coarser mesh. The other methods are such single points on r²SCAN's deciding structures, on 19 k-points, scaled to their own volume of TiSi2: PBEsol (480 eV, lengths × 0.996) and RPBE (480 eV, lengths × 1.0114). Lengths, charges and moments are r²SCAN's. A route is a chain of hops that carries As on without end, at least partly along the named direction, and its migration barrier is its highest point over that defect's lowest form. A guest and its vacancy or extra atom travel together, within about half the cell's width, so routes on which they part are left out. Of the host's atoms only Si was sent from site to site, so forms and routes with antisites weren't sought, though any that turned up count. They could raise or lower the barrier. Each migration barrier counts from the lowest state in its own cell, so where the interface binds the mover it can have a higher one than the crystal and still carry more.", "known_errors": "In random cases without a gap, a second search, twice as hard and on another potential, changed the easiest direction's value by 0.03 eV on average (2% of the mean value), and by over 0.1 eV in 4 of 32, and the other direction's by 0.02 eV on average (1% of the mean value), and by over 0.1 eV in 3 of 32. In tests, mostly of metals' grain boundaries, a new search in a cell of about twice the area changed the easiest direction's value by 0.15 eV on average (8% of the mean value), and by over 0.1 eV in 7 of 12, and the other direction's by 0.13 eV on average (6% of the mean value), and by over 0.1 eV in 3 of 11. One ordered boundary or interface at 0 K isn't a real one, which is more disordered and has many routes. ", "lab_check": "This sort missed its lab check, of activation energies along wires' interfaces. Differences between liners or caps were off by 0.39 eV, or 128% of their measured size. Real liners and caps are often amorphous, and ours are crystals.", "clean_interface": {"method": "r²SCAN", "surface_cells_of_wire_and_partner": [7, 19], "angle_between_their_shortest_lattice_vectors_deg": 4.2, "wire_strain_percent": 0, "partner_principal_strains_percent": [-3.1, -3.6], "wire_thickness_A": 13.0, "partner_thickness_A": 9.7, "wire_atoms_in_a_full_layer": 21, "wire_atoms_added_at_the_interface": 0, "wires_outer_layers": [{"atoms": 21, "spacing_from_the_partners_first_layer_A": 2.31}], "pairs_across_the_interface": {"Si-N": {"shortest_A": 3.43}, "Si-Ti": {"shortest_A": 2.47, "within_3.25_A": {"pairs_per_nm2": 26.2, "mean_A": 2.76}}, "Ti-N": {"shortest_A": 3.65}, "Ti-Ti": {"shortest_A": 2.58, "within_3.84_A": {"pairs_per_nm2": 21.8, "mean_A": 3.21}}}, "work_of_separation_J_m2": 3.96, "work_of_parting_one_layer_within_the_wire_J_m2": 2.94, "doubts": ["Some of these results are doubtful; see the notes after them."], "found_by": "learned potentials' searches over translations and the number of the wire's formula units, with the lowest forms relaxed in r²SCAN. The orientation and termination were chosen, and the interface was kept sharp.", "notes_on_the_results": {"doubts": ["It has an electronic state 0.27 eV a cell below the one in which it was relaxed."]}}, "doubts": ["Some of these results are doubtful; see the notes after them."], "in_the_perfect_crystal": [{"defect": "As in place of Si, with one Si vacancy", "searched": {"PET-MAD": {"starts": 48, "forms": 20, "paths": 64}, "r²SCAN": {"forms": 6, "paths": 5, "further_tops_looked_at": 2}}, "forms": [{"form": "A", "As": {"neighbours_A": {"Ti": [2.53, 2.56, 2.64, 2.77, 2.8], "Si": [2.6, 2.69, 2.81, 2.91, 3.15, 3.17, 3.22, 3.28]}, "next_atom_beyond_those_A": 4.15, "Voronoi_volume_A3": 15.9, "from_the_nearest_Si_site_A": 0.07, "Bader_charge_e": -0.97}, "emptiest_Si_site_before_it_was_emptied": {"neighbours_A": {"Si": [2.52, 2.52, 2.67, 2.79, 2.79, 3.19, 3.19, 3.19, 3.19], "Ti": [2.55, 2.55, 2.74, 2.74, 2.78]}, "next_atom_beyond_those_A": 4.18, "Voronoi_volume_A3": 13.9}, "nearest_atom_to_that_site_now_A": 2.46, "As_to_that_A": 2.46, "over_the_lowest_form_eV": {"r²SCAN": 0.0}}, {"form": "B", "As": {"neighbours_A": {"Ti": [2.51, 2.55, 2.69, 2.72, 2.84], "Si": [2.53, 2.66, 2.79, 2.93, 3.13]}, "next_atom_beyond_those_A": 3.23, "Voronoi_volume_A3": 15.5, "from_the_nearest_Si_site_A": 0.14, "Bader_charge_e": -1.03}, "emptiest_Si_site_before_it_was_emptied": {"neighbours_A": {"Si": [2.52, 2.52, 2.67, 2.79, 2.79, 3.19, 3.19, 3.19, 3.19], "Ti": [2.55, 2.55, 2.74, 2.74, 2.78]}, "next_atom_beyond_those_A": 4.18, "Voronoi_volume_A3": 13.9}, "nearest_atom_to_that_site_now_A": 2.52, "As_to_that_A": 2.65, "over_the_lowest_form_eV": {"r²SCAN": 0.04}}, {"form": "C", "As": {"neighbours_A": {"Ti": [2.54, 2.54, 2.7, 2.73, 2.78], "Si": [2.59, 2.6, 2.76, 2.88, 2.89, 3.2, 3.22, 3.22, 3.23]}, "next_atom_beyond_those_A": 4.17, "Voronoi_volume_A3": 14.5, "from_the_nearest_Si_site_A": 0.02, "Bader_charge_e": -0.95}, "emptiest_Si_site_before_it_was_emptied": {"neighbours_A": {"Si": [2.52, 2.52, 2.67, 2.79, 2.79, 3.19, 3.19, 3.19, 3.19], "Ti": [2.55, 2.55, 2.74, 2.74, 2.78]}, "next_atom_beyond_those_A": 4.18, "Voronoi_volume_A3": 13.9}, "nearest_atom_to_that_site_now_A": 2.52, "As_to_that_A": 4.74, "over_the_lowest_form_eV": {"r²SCAN": 0.33}}, {"form": "D", "As": {"neighbours_A": {"Ti": [2.53, 2.53, 2.69, 2.7, 2.77], "Si": [2.61, 2.61, 2.73, 2.88, 2.88, 3.22, 3.22, 3.22, 3.22]}, "next_atom_beyond_those_A": 4.18, "Voronoi_volume_A3": 14.4, "from_the_nearest_Si_site_A": 0.01, "Bader_charge_e": -0.96}, "emptiest_Si_site_before_it_was_emptied": {"neighbours_A": {"Si": [2.52, 2.52, 2.67, 2.79, 2.79, 3.19, 3.19, 3.19, 3.19], "Ti": [2.55, 2.55, 2.74, 2.74, 2.78]}, "next_atom_beyond_those_A": 4.18, "Voronoi_volume_A3": 13.9}, "nearest_atom_to_that_site_now_A": 2.51, "As_to_that_A": 5.47, "over_the_lowest_form_eV": {"r²SCAN": 0.33}}], "main_hops": [{"hop": 1, "between_forms": ["B", "B"], "atoms_that_move_A": [["As", 2.52]], "As_at_the_top": {"neighbours_A": {"Si": [2.38, 2.51], "Ti": [2.53, 2.53, 2.56, 2.67]}, "next_atom_beyond_those_A": 3.24, "Voronoi_volume_A3": 17.1, "Bader_charge_e": -1.18}, "top_over_its_two_ends_eV": {"r²SCAN": [0.37, 0.37]}, "top_over_the_lowest_form_eV": {"r²SCAN": 0.41}}, {"hop": 2, "between_forms": ["one that isn't listed", "C"], "atoms_that_move_A": [["Si", 2.59]], "Si_at_the_top": {"neighbours_A": {"Si": [2.3, 2.41], "Ti": [2.5, 2.52, 2.56, 2.71]}, "next_atom_beyond_those_A": 3.18, "Voronoi_volume_A3": 16.7, "Bader_charge_e": -0.75}, "top_over_the_lowest_form_eV": {"r²SCAN": 0.62}}, {"hop": 3, "between_forms": ["D", "C"], "atoms_that_move_A": [["Si", 2.62]], "Si_at_the_top": {"neighbours_A": {"Si": [2.29, 2.4], "Ti": [2.5, 2.52, 2.55, 2.73]}, "next_atom_beyond_those_A": 3.14, "Voronoi_volume_A3": 16.7, "Bader_charge_e": -0.72}, "top_over_its_two_ends_eV": {"r²SCAN": [0.36, 0.37]}, "top_over_the_lowest_form_eV": {"r²SCAN": 0.7}}], "lowest_route_in_any_direction": {"hops_in_a_repeat": 18, "repeat_A": 4.78, "highest_hop": 3, "migration_barrier_eV": {"r²SCAN": 0.7, "PBEsol": 0.78, "RPBE": 0.7}}}], "at_the_interface": [{"defect": "As in place of Si, with one Si vacancy", "searched": {"PET-MAD": {"starts": 292, "forms": 319, "paths": 418}, "r²SCAN": {"forms": 75, "paths": 17, "further_tops_looked_at": 29}}, "forms": [{"form": "A", "As": {"height_A": -1.42, "neighbours_A": {"Ti": [2.47, 2.47, 2.49, 2.5, 2.51], "Si": [2.47]}, "next_atom_beyond_those_A": 2.96, "Voronoi_volume_A3": 14.8, "from_the_nearest_Si_site_A": 0.05, "moment_muB": 0.0}, "emptiest_Si_site_before_it_was_emptied": {"height_A": -1.43, "neighbours_A": {"Si": [2.4, 2.63, 2.66, 2.87, 3.03, 3.08], "Ti": [2.43, 2.48, 2.7, 2.73, 2.75]}, "next_atom_beyond_those_A": 3.74, "Voronoi_volume_A3": 14.0}, "nearest_atom_to_that_site_now_A": 1.9, "As_to_that_A": 5.42, "host_atoms_well_off_their_sites": 3, "over_the_lowest_form_eV": {"r²SCAN": 0.0}}, {"form": "B", "As": {"height_A": -0.84, "neighbours_A": {"Ti": [2.49, 2.5, 2.5, 2.56, 2.64, 2.67]}, "next_atom_beyond_those_A": 3.29, "Voronoi_volume_A3": 17.6, "from_the_nearest_Si_site_A": 0.99, "moment_muB": 0.0}, "emptiest_Si_site_before_it_was_emptied": {"height_A": -1.43, "neighbours_A": {"Si": [2.4, 2.63, 2.66, 2.87, 3.03, 3.08], "Ti": [2.43, 2.48, 2.7, 2.73, 2.75]}, "next_atom_beyond_those_A": 3.74, "Voronoi_volume_A3": 14.0}, "nearest_atom_to_that_site_now_A": 1.77, "As_to_that_A": 1.77, "over_the_lowest_form_eV": {"r²SCAN": 0.03}}, {"form": "C", "As": {"height_A": -0.77, "neighbours_A": {"Ti": [2.46, 2.54, 2.58, 2.62, 2.64, 2.73], "Si": [2.69]}, "next_atom_beyond_those_A": 3.21, "Voronoi_volume_A3": 16.5, "from_the_nearest_Si_site_A": 1.12, "moment_muB": -0.0}, "emptiest_Si_site_before_it_was_emptied": {"height_A": -1.02, "neighbours_A": {"Si": [2.6, 2.64, 2.72, 2.87], "Ti": [2.61, 2.61, 2.69, 2.74, 2.75, 2.85, 3.16]}, "next_atom_beyond_those_A": 3.31, "Voronoi_volume_A3": 14.9}, "nearest_atom_to_that_site_now_A": 1.61, "As_to_that_A": 1.61, "host_atoms_well_off_their_sites": 1, "over_the_lowest_form_eV": {"r²SCAN": 0.46}}, {"form": "D", "As": {"height_A": -1.0, "neighbours_A": {"Ti": [2.59, 2.63, 2.66, 2.7, 2.75, 2.89], "Si": [2.74, 2.86, 2.87]}, "next_atom_beyond_those_A": 3.21, "Voronoi_volume_A3": 16.5, "from_the_nearest_Si_site_A": 0.16, "moment_muB": 0.01}, "emptiest_Si_site_before_it_was_emptied": {"height_A": -1.05, "neighbours_A": {"Ti": [2.56, 2.67, 2.68, 2.81, 2.82, 2.92, 3.0], "Si": [2.61, 2.65, 2.74, 2.75, 3.12]}, "next_atom_beyond_those_A": 3.43, "Voronoi_volume_A3": 14.8}, "nearest_atom_to_that_site_now_A": 1.69, "As_to_that_A": 2.53, "host_atoms_well_off_their_sites": 1, "over_the_lowest_form_eV": {"r²SCAN": 0.85}}, {"form": "E", "As": {"height_A": -1.02, "neighbours_A": {"Ti": [2.56, 2.63, 2.69, 2.79, 2.84, 2.93, 3.02], "Si": [2.83, 2.85, 2.88, 3.04]}, "next_atom_beyond_those_A": 3.41, "Voronoi_volume_A3": 16.5, "from_the_nearest_Si_site_A": 0.15, "moment_muB": 0.01}, "emptiest_Si_site_before_it_was_emptied": {"height_A": -3.31, "neighbours_A": {"Ti": [2.53, 2.56, 2.69, 2.73, 2.75], "Si": [2.57, 2.65, 2.66, 2.79, 2.86]}, "next_atom_beyond_those_A": 3.15, "Voronoi_volume_A3": 14.2}, "nearest_atom_to_that_site_now_A": 2.52, "As_to_that_A": 3.13, "over_the_lowest_form_eV": {"r²SCAN": 1.57}}, {"form": "F", "As": {"height_A": -0.93, "neighbours_A": {"Ti": [2.57, 2.61, 2.66, 2.78, 2.79, 2.79, 2.99], "Si": [2.69, 2.8, 2.97, 3.09]}, "next_atom_beyond_those_A": 3.34, "Voronoi_volume_A3": 15.7, "from_the_nearest_Si_site_A": 0.16, "moment_muB": 0.0}, "emptiest_Si_site_before_it_was_emptied": {"height_A": -3.33, "neighbours_A": {"Ti": [2.49, 2.54, 2.7, 2.79, 2.79], "Si": [2.51, 2.66, 2.69, 2.76, 2.87, 2.98]}, "next_atom_beyond_those_A": 3.16, "Voronoi_volume_A3": 14.0}, "nearest_atom_to_that_site_now_A": 2.35, "As_to_that_A": 4.63, "over_the_lowest_form_eV": {"r²SCAN": 1.59}}], "main_hops": [{"hop": 1, "between_forms": ["C", "F"], "atoms_that_move_A": [["Si", 2.77], ["As", 1.53], ["Si", 1.15]], "As_at_the_top": {"height_A": -0.85, "neighbours_A": {"Ti": [2.6, 2.63, 2.63, 2.69, 2.74, 2.8, 2.9], "Si": [2.86, 3.0, 3.16, 3.17], "N": [3.27]}, "next_atom_beyond_those_A": 3.41, "Voronoi_volume_A3": 16.3, "moment_muB": 0.0}, "top_over_its_two_ends_eV": {"r²SCAN": [1.62, 0.49]}, "top_over_the_lowest_form_eV": {"r²SCAN": 2.08}}, {"hop": 2, "between_forms": ["one that isn't listed", "one that isn't listed"], "atoms_that_move_A": [["Si", 3.28], ["Si", 2.0], ["Si", 0.94]], "Si_at_the_top": {"height_A": -1.61, "neighbours_A": {"Si": [2.41, 2.5, 2.64], "Ti": [2.53, 2.59, 2.7, 2.81], "As": [2.88]}, "next_atom_beyond_those_A": 3.36, "Voronoi_volume_A3": 16.7, "moment_muB": 0.0}, "top_over_the_lowest_form_eV": {"r²SCAN": 2.28}}, {"hop": 3, "between_forms": ["one that isn't listed", "one that isn't listed"], "atoms_that_move_A": [["Si", 2.75]], "Si_at_the_top": {"height_A": -2.93, "neighbours_A": {"As": [2.47], "Ti": [2.51, 2.52, 2.59, 2.6], "Si": [2.63]}, "next_atom_beyond_those_A": 3.23, "Voronoi_volume_A3": 16.9, "moment_muB": 0.0}, "top_over_the_lowest_form_eV": {"r²SCAN": 2.3}}, {"hop": 4, "between_forms": ["D", "E"], "atoms_that_move_A": [["Si", 3.28], ["Si", 1.05], ["Si", 0.81]], "Si_at_the_top": {"height_A": -1.91, "neighbours_A": {"Si": [2.37, 2.51], "Ti": [2.5, 2.58, 2.78], "As": [2.98]}, "next_atom_beyond_those_A": 3.07, "Voronoi_volume_A3": 17.7, "moment_muB": -0.0}, "top_over_its_two_ends_eV": {"r²SCAN": [1.54, 0.81]}, "top_over_the_lowest_form_eV": {"r²SCAN": 2.39}}], "lowest_route_along_[110]": {"hops_in_a_repeat": 31, "repeat_A": {"[110]": 9.56, "the normal to [110]": 8.26}, "highest_hop": 4, "migration_barrier_eV": {"r²SCAN": 2.39, "PBEsol": 2.23, "RPBE": 2.14}}, "lowest_route_along_the_normal_to_[110]": {"hops_in_a_repeat": 31, "repeat_A": {"[110]": 9.56, "the normal to [110]": 8.26}, "highest_hop": 4, "migration_barrier_eV": {"r²SCAN": 2.39, "PBEsol": 2.23, "RPBE": 2.14}}}], "result": {"in the perfect crystal": {"migration_barrier_eV": {"r²SCAN": 0.7, "PBEsol": 0.78, "RPBE": 0.7}}, "along [110]": {"migration_barrier_eV": {"r²SCAN": 2.39, "PBEsol": 2.23, "RPBE": 2.14}}, "along the normal to [110]": {"migration_barrier_eV": {"r²SCAN": 2.39, "PBEsol": 2.23, "RPBE": 2.14}}, "segregation_energy_eV_negative_if_bound": {"r²SCAN": -1.65, "PBEsol": -1.58, "RPBE": -1.49}, "easiest_top_over_the_lowest_state_in_the_perfect_crystal_eV": {"PBEsol": 0.65, "RPBE": 0.65}, "easiest_direction_less_the_perfect_crystal_eV": {"r²SCAN": 1.69, "PBEsol": 1.45, "RPBE": 1.44}, "with_the_segregation_energy_counted": {"about": "That difference plus the segregation energy is the change in the activation energy of the flux that this defect carries, while it's dilute and in equilibrium with the perfect crystal. A strongly bound one soon fills its sites, and then gains less. Another defect may carry more.", "easiest_direction_less_the_perfect_crystal_eV": {"PBEsol": -0.13, "RPBE": -0.05}}, "log10_rates": {"about": "The common logarithm of (kT/h) exp(−E/kT), per second, with that migration barrier as E. The prefactor is assumed, and entropies and correlation are left out, so it may be off by a few powers of ten. It's for a defect that is already there.", "at_100_C": {"easiest direction": {"r²SCAN": -19.4, "PBEsol": -17.2, "RPBE": -16.0, "spread": 3.4}, "perfect crystal": {"r²SCAN": 3.4, "PBEsol": 2.4, "RPBE": 3.4, "spread": 1.0}}, "at_400_C": {"easiest direction": {"r²SCAN": -4.7, "PBEsol": -3.5, "RPBE": -2.9, "spread": 1.8}, "perfect crystal": {"r²SCAN": 7.9, "PBEsol": 7.3, "RPBE": 7.9, "spread": 0.6}}}}, "structures": {"of": "As in place of Si, with one Si vacancy, at the interface, relaxed in r²SCAN", "cell_A": [[11.873, 4.1324, 0.0], [2.3153, 12.3972, 0.0], [-0.4881, -0.3071, 22.7451]], "interface_at_z_A": 11.37, "symbols": "Ti Ti Ti Ti Ti Ti Ti N N N N N N N N N N N N N N N N N N N Ti Ti Ti Ti Ti Ti Ti Ti Ti Ti Ti Ti Ti Ti Ti Ti Ti Ti Ti Si Si Si Si Si Si Si Si Si Si Si Si Si Si Ti Ti Ti Ti Ti Ti Ti Ti Ti Ti Ti Ti Ti Ti Ti Ti Ti Ti Ti Ti Ti Ti Ti Ti Ti Ti Ti Ti Ti Ti Ti Ti Ti Ti Ti Ti Ti Ti Ti Ti Ti Ti Ti Ti Ti Ti Ti Ti Ti Ti Ti Ti Ti Ti N N N N N N N N N N N N N N N N N N N Ti Ti Ti Ti Ti Ti Ti Ti Ti Ti Ti Ti Ti Ti Ti Ti Ti Ti Ti N N N N N N N N N N N N N N N N N N N Ti Ti Ti Ti Ti Ti Ti Ti Ti Ti Ti Ti Ti Ti Ti Ti Ti Ti Ti Si Si Si Si Si Si Si Si Si Si Si Si Si Si Si Si Si Si Si Si Si Si Si Si Si Si Si Si Si Si Si Si Si Si Si Si Si Si Si Si Si Si Si Si Si Si Si Si Si Si Si Si Si Si Si Si Si Si Si Si Si Si Si Si Si Si Si Si As", "lowest_form_A": [[10.78, 3.99, 22.34], [1.28, 3.96, 22.32], [6.07, 3.89, 22.26], [3.9, 8.21, 22.34], [8.49, 8.15, 22.32], [6.21, 12.27, 22.3], [10.92, 12.4, 22.26], [5.99, 2.88, 18.67], [3.14, 3.07, 18.7], [6.67, 12.86, 18.7], [7.94, 10.29, 18.73], [1.49, 0.72, 18.71], [5.06, 10.46, 18.77], [6.32, 7.89, 18.76], [10.49, 5.06, 18.76], [2.17, 10.71, 18.74], [3.45, 8.09, 18.72], [4.68, 5.48, 18.72], [11.15, 15.07, 18.68], [12.44, 12.46, 18.71], [1.85, 5.72, 18.75], [9.55, 12.66, 18.68], [10.83, 10.04, 18.68], [12.1, 7.46, 18.77], [9.22, 7.67, 18.74], [7.62, 5.27, 18.7], [6.11, 4.57, 19.76], [3.23, 4.67, 19.95], [4.56, 2.11, 19.88], [8.08, 11.99, 19.93], [1.66, 2.39, 19.91], [5.14, 12.14, 19.87], [6.49, 9.55, 20.03], [10.57, 6.72, 20.02], [0.03, -0.02, 19.91], [3.5, 9.74, 19.92], [4.81, 7.1, 19.93], [8.97, 4.28, 19.94], [12.47, 14.15, 19.89], [1.94, 7.45, 19.95], [9.67, 14.33, 19.91], [10.93, 11.7, 19.77], [12.23, 9.16, 19.92], [9.32, 9.36, 19.87], [7.72, 6.92, 19.89], [1.66, 9.38, 22.08], [3.86, 11.01, 22.12], [1.2, 1.2, 22.13], [3.49, 2.71, 22.09], [8.49, 13.6, 22.07], [10.8, 15.09, 22.11], [3.76, 5.58, 22.23], [6.18, 6.66, 22.09], [8.52, 5.52, 22.1], [10.83, 6.71, 22.5], [6.18, 9.6, 22.48], [8.54, 10.79, 22.1], [10.83, 9.56, 22.09], [1.32, 6.6, 22.24], [12.55, 14.64, 1.52], [0.71, 2.21, 1.71], [5.42, 2.24, 1.54], [3.05, 6.37, 1.68], [7.8, 6.38, 1.62], [5.39, 10.53, 1.71], [10.18, 10.51, 1.6], [3.05, 10.5, 3.76], [3.08, 2.24, 3.77], [10.14, 14.64, 3.75], [5.44, 6.35, 3.81], [10.17, 6.37, 3.81], [7.79, 10.52, 3.83], [12.56, 10.53, 3.75], [1.84, 8.43, 5.81], [4.19, 12.56, 5.96], [8.98, 12.57, 5.91], [4.26, 4.29, 5.93], [9.02, 4.28, 5.94], [6.6, 8.42, 5.98], [11.36, 8.44, 5.84], [4.24, 8.46, 8.11], [6.59, 12.58, 8.07], [11.37, 12.53, 8.07], [6.67, 4.25, 8.12], [11.43, 4.36, 8.03], [8.96, 8.44, 8.12], [1.88, 4.27, 7.99], [2.73, 6.19, 10.07], [5.32, 10.52, 10.17], [10.3, 10.4, 10.11], [5.68, 2.47, 10.13], [13.68, 14.88, 10.04], [7.61, 5.8, 10.18], [0.39, 2.5, 10.07], [12.54, 14.13, 12.52], [9.67, 14.34, 12.53], [10.94, 11.75, 12.53], [12.2, 9.12, 12.44], [8.07, 11.92, 12.36], [9.32, 9.34, 12.58], [10.57, 6.69, 12.51], [5.18, 12.14, 12.63], [6.43, 9.54, 12.56], [7.71, 6.99, 12.55], [8.98, 4.33, 12.55], [3.57, 9.84, 12.63], [4.82, 7.11, 12.47], [6.16, 4.51, 12.57], [1.98, 7.42, 12.53], [3.28, 4.77, 12.52], [4.47, 2.14, 12.54], [1.64, 2.35, 12.5], [-0.03, 0.03, 12.51], [11.06, 13.4, 13.71], [8.17, 13.59, 13.7], [9.43, 11.02, 13.7], [10.72, 8.38, 13.7], [6.58, 11.21, 13.72], [7.82, 8.62, 13.75], [9.1, 6.01, 13.73], [3.66, 11.47, 13.76], [4.94, 8.81, 13.72], [6.22, 6.22, 13.71], [7.5, 3.59, 13.74], [2.06, 9.06, 13.72], [3.34, 6.44, 13.72], [4.61, 3.83, 13.72], [12.34, 10.78, 13.67], [1.73, 4.05, 13.66], [2.99, 1.43, 13.74], [0.11, 1.66, 13.72], [12.68, 15.79, 13.72], [11.17, 15.06, 14.95], [5.98, 2.89, 14.94], [9.56, 12.66, 14.91], [10.84, 10.06, 14.92], [6.69, 12.87, 14.94], [7.94, 10.28, 14.95], [9.22, 7.67, 14.96], [1.48, 0.71, 14.96], [5.06, 10.49, 14.98], [6.32, 7.88, 14.96], [7.6, 5.28, 14.94], [2.18, 10.72, 14.96], [3.45, 8.1, 14.97], [4.72, 5.49, 14.94], [12.45, 12.46, 14.93], [1.83, 5.7, 14.91], [3.1, 3.1, 14.94], [12.1, 7.46, 14.92], [10.48, 5.06, 14.96], [9.68, 14.33, 16.2], [4.48, 2.15, 16.2], [8.06, 11.94, 16.21], [9.33, 9.33, 16.22], [5.18, 12.16, 16.23], [6.45, 9.54, 16.24], [7.72, 6.94, 16.23], [-0.02, -0.01, 16.24], [3.56, 9.77, 16.24], [4.83, 7.16, 16.23], [6.1, 4.55, 16.2], [12.56, 14.12, 16.22], [1.95, 7.38, 16.21], [3.21, 4.77, 16.21], [10.94, 11.72, 16.2], [12.22, 9.11, 16.2], [1.6, 2.38, 16.22], [10.61, 6.73, 16.22], [8.99, 4.34, 16.22], [7.49, 3.61, 17.46], [4.59, 3.83, 17.47], [8.19, 13.6, 17.47], [9.44, 10.98, 17.46], [2.98, 1.43, 17.49], [6.56, 11.2, 17.52], [7.82, 8.6, 17.53], [0.11, 1.66, 17.52], [3.68, 11.44, 17.5], [4.95, 8.83, 17.54], [6.21, 6.22, 17.48], [12.68, 15.79, 17.51], [2.06, 9.04, 17.5], [3.34, 6.42, 17.5], [11.06, 13.39, 17.47], [12.33, 10.78, 17.47], [1.72, 4.05, 17.51], [10.73, 8.39, 17.5], [9.1, 6.0, 17.51], [3.03, 9.09, 1.62], [3.07, 11.88, 1.61], [5.35, 13.26, 1.6], [3.08, 3.65, 1.63], [10.11, 13.25, 1.58], [7.85, 3.65, 1.59], [5.36, 4.99, 1.61], [5.48, 7.76, 1.71], [10.12, 5.03, 1.67], [10.17, 7.78, 1.72], [7.8, 9.11, 1.72], [7.84, 11.86, 1.66], [12.49, 9.11, 1.67], [12.6, 11.9, 1.59], [3.11, 7.76, 3.77], [5.4, 9.1, 3.82], [5.45, 11.94, 3.81], [7.73, 13.25, 3.76], [10.2, 11.93, 3.74], [12.48, 13.28, 3.7], [5.49, 3.62, 3.75], [7.76, 4.96, 3.79], [10.22, 3.63, 3.74], [0.67, 0.81, 3.79], [7.82, 7.75, 3.83], [10.12, 9.15, 3.78], [0.73, 3.64, 3.77], [3.05, 4.97, 3.79], [4.19, 7.06, 5.93], [4.23, 9.84, 5.93], [6.53, 11.19, 5.94], [4.33, 1.57, 5.93], [11.33, 11.21, 5.85], [11.38, 13.95, 5.9], [6.61, 2.9, 5.93], [6.68, 5.66, 5.94], [13.68, 15.34, 5.85], [11.42, 5.69, 5.88], [8.94, 7.03, 5.95], [9.01, 9.83, 5.95], [1.84, 2.89, 5.88], [1.89, 5.68, 5.87], [4.24, 5.72, 8.08], [6.53, 6.98, 8.12], [6.62, 9.88, 8.08], [8.97, 11.18, 8.06], [11.3, 9.85, 7.9], [1.85, 7.07, 7.92], [9.08, 13.91, 8.07], [11.49, 15.23, 8.13], [1.85, 9.8, 7.82], [4.1, 11.16, 8.1], [9.04, 5.68, 8.11], [11.24, 7.05, 7.89], [1.9, 1.62, 8.09], [4.22, 2.89, 8.1], [4.99, 5.11, 10.4], [6.0, 7.95, 10.32], [7.85, 9.82, 10.36], [9.77, 12.91, 10.33], [12.57, 12.33, 10.42], [8.32, 3.14, 10.39], [3.49, 8.52, 10.55], [3.82, 12.64, 10.37], [10.22, 4.99, 10.37], [9.47, 7.74, 10.49], [6.33, 12.94, 10.55], [3.03, 3.37, 10.35], [12.43, 9.09, 9.96]], "top_of_the_easiest_route_A": [[10.78, 3.99, 22.34], [1.28, 3.96, 22.32], [6.07, 3.89, 22.26], [3.9, 8.21, 22.34], [8.49, 8.15, 22.32], [6.21, 12.27, 22.3], [10.92, 12.4, 22.26], [5.99, 2.88, 18.67], [3.14, 3.07, 18.7], [6.67, 12.86, 18.7], [7.94, 10.29, 18.73], [1.49, 0.72, 18.71], [5.06, 10.46, 18.77], [6.32, 7.89, 18.76], [10.49, 5.06, 18.76], [2.17, 10.71, 18.74], [3.45, 8.09, 18.72], [4.68, 5.48, 18.72], [11.15, 15.07, 18.68], [12.44, 12.46, 18.71], [1.85, 5.72, 18.75], [9.55, 12.66, 18.68], [10.83, 10.04, 18.68], [12.1, 7.46, 18.77], [9.22, 7.67, 18.74], [7.62, 5.27, 18.7], [6.11, 4.57, 19.76], [3.23, 4.67, 19.95], [4.56, 2.11, 19.88], [8.08, 11.99, 19.93], [1.66, 2.39, 19.91], [5.14, 12.14, 19.87], [6.49, 9.55, 20.03], [10.57, 6.72, 20.02], [0.03, -0.02, 19.91], [3.5, 9.74, 19.92], [4.81, 7.1, 19.93], [8.97, 4.28, 19.94], [12.47, 14.15, 19.89], [1.94, 7.45, 19.95], [9.67, 14.33, 19.91], [10.93, 11.7, 19.77], [12.23, 9.16, 19.92], [9.32, 9.36, 19.87], [7.72, 6.92, 19.89], [1.66, 9.38, 22.08], [3.86, 11.01, 22.12], [1.2, 1.2, 22.13], [3.49, 2.71, 22.09], [8.49, 13.6, 22.07], [10.8, 15.09, 22.11], [3.76, 5.58, 22.23], [6.18, 6.66, 22.09], [8.52, 5.52, 22.1], [10.83, 6.71, 22.5], [6.18, 9.6, 22.48], [8.54, 10.79, 22.1], [10.83, 9.56, 22.09], [1.32, 6.6, 22.24], [12.57, 14.7, 1.53], [0.73, 2.27, 1.72], [5.43, 2.3, 1.52], [3.06, 6.42, 1.68], [7.82, 6.42, 1.62], [5.41, 10.58, 1.7], [10.2, 10.56, 1.6], [3.05, 10.57, 3.78], [3.07, 2.3, 3.73], [10.14, 14.71, 3.76], [5.46, 6.4, 3.8], [10.21, 6.43, 3.84], [7.82, 10.58, 3.8], [12.56, 10.6, 3.75], [1.88, 8.59, 5.86], [4.27, 12.68, 5.94], [9.01, 12.68, 5.85], [4.27, 4.37, 5.9], [9.05, 4.41, 5.94], [6.65, 8.52, 5.93], [11.4, 8.55, 5.91], [4.27, 8.54, 8.0], [6.6, 12.72, 7.99], [11.38, 12.7, 8.06], [6.57, 4.4, 8.19], [11.45, 4.42, 8.16], [9.04, 8.56, 8.11], [1.85, 4.48, 7.92], [3.09, 6.59, 10.06], [5.59, 10.74, 10.11], [10.24, 10.6, 10.12], [5.62, 2.34, 10.17], [12.62, 14.9, 10.16], [7.86, 6.43, 10.19], [0.71, 2.47, 10.13], [12.55, 14.07, 12.64], [9.7, 14.37, 12.51], [10.95, 11.73, 12.56], [12.14, 9.04, 12.44], [8.09, 11.89, 12.4], [9.33, 9.29, 12.56], [10.58, 6.67, 12.51], [5.14, 12.13, 12.54], [6.43, 9.49, 12.5], [7.72, 6.94, 12.71], [9.02, 4.33, 12.53], [3.58, 9.82, 12.46], [4.85, 7.07, 12.5], [6.19, 4.5, 12.58], [1.96, 7.37, 12.49], [3.28, 4.74, 12.4], [4.48, 2.11, 12.6], [1.63, 2.33, 12.62], [-0.08, 0.01, 12.56], [11.04, 13.38, 13.74], [8.19, 13.57, 13.7], [9.44, 10.98, 13.7], [10.71, 8.35, 13.74], [6.56, 11.19, 13.68], [7.82, 8.61, 13.76], [9.11, 5.99, 13.77], [3.66, 11.43, 13.74], [4.93, 8.79, 13.69], [6.21, 6.18, 13.75], [7.53, 3.59, 13.77], [2.11, 9.02, 13.68], [3.34, 6.39, 13.68], [4.61, 3.81, 13.69], [12.34, 10.74, 13.66], [1.73, 4.03, 13.65], [2.99, 1.39, 13.75], [0.11, 1.64, 13.75], [12.68, 15.76, 13.76], [11.18, 15.04, 14.97], [5.98, 2.86, 14.93], [9.56, 12.65, 14.92], [10.84, 10.05, 14.92], [6.68, 12.85, 14.93], [7.94, 10.26, 14.93], [9.23, 7.67, 14.98], [1.5, 0.68, 14.97], [5.06, 10.46, 14.92], [6.32, 7.87, 14.98], [7.6, 5.26, 14.98], [2.2, 10.68, 14.95], [3.44, 8.08, 14.92], [4.72, 5.47, 14.93], [12.46, 12.42, 14.94], [1.83, 5.67, 14.89], [3.1, 3.09, 14.93], [12.1, 7.44, 14.94], [10.48, 5.05, 14.97], [9.68, 14.32, 16.21], [4.48, 2.14, 16.2], [8.06, 11.93, 16.21], [9.33, 9.32, 16.22], [5.18, 12.13, 16.22], [6.44, 9.54, 16.23], [7.72, 6.94, 16.24], [-0.01, -0.03, 16.24], [3.57, 9.75, 16.22], [4.82, 7.14, 16.22], [6.09, 4.54, 16.21], [12.57, 14.1, 16.22], [1.96, 7.36, 16.21], [3.21, 4.76, 16.2], [10.94, 11.71, 16.2], [12.22, 9.11, 16.21], [1.61, 2.37, 16.23], [10.61, 6.71, 16.24], [8.99, 4.33, 16.24], [7.49, 3.6, 17.47], [4.59, 3.82, 17.47], [8.19, 13.6, 17.48], [9.44, 10.98, 17.46], [2.98, 1.42, 17.49], [6.56, 11.2, 17.51], [7.82, 8.6, 17.53], [0.11, 1.66, 17.53], [3.68, 11.43, 17.5], [4.95, 8.82, 17.53], [6.2, 6.22, 17.49], [12.69, 15.78, 17.52], [2.06, 9.04, 17.5], [3.34, 6.42, 17.5], [11.06, 13.39, 17.47], [12.34, 10.77, 17.47], [1.72, 4.04, 17.51], [10.72, 8.38, 17.51], [9.1, 5.99, 17.52], [3.05, 9.16, 1.63], [3.08, 11.94, 1.63], [5.36, 13.3, 1.59], [3.1, 3.72, 1.62], [10.13, 13.31, 1.58], [7.88, 3.7, 1.59], [5.38, 5.04, 1.6], [5.5, 7.81, 1.71], [10.14, 5.07, 1.69], [10.19, 7.82, 1.72], [7.82, 9.15, 1.72], [7.86, 11.91, 1.65], [12.51, 9.16, 1.68], [12.62, 11.96, 1.59], [3.09, 7.84, 3.76], [5.42, 9.18, 3.81], [5.46, 11.99, 3.79], [7.74, 13.33, 3.72], [10.23, 11.99, 3.74], [12.49, 13.34, 3.73], [5.5, 3.68, 3.73], [7.78, 5.02, 3.8], [10.25, 3.69, 3.77], [0.67, 0.88, 3.83], [7.86, 7.8, 3.82], [10.17, 9.2, 3.79], [0.73, 3.71, 3.79], [3.04, 5.04, 3.78], [4.24, 7.18, 5.85], [4.3, 9.94, 5.9], [6.61, 11.28, 5.91], [4.36, 1.67, 5.82], [11.35, 11.31, 5.88], [11.42, 14.1, 5.9], [6.58, 3.02, 5.94], [6.71, 5.77, 5.97], [13.7, 15.45, 5.93], [11.47, 5.8, 5.97], [8.97, 7.12, 5.97], [9.04, 9.9, 5.91], [1.93, 3.02, 5.88], [1.92, 5.85, 5.85], [4.29, 5.88, 7.94], [6.61, 7.18, 8.13], [6.7, 9.94, 8.02], [9.06, 11.28, 7.94], [11.42, 9.97, 8.01], [1.82, 7.2, 7.97], [9.02, 14.06, 8.01], [11.28, 15.42, 8.1], [1.92, 9.97, 8.02], [4.24, 11.28, 8.06], [9.09, 5.8, 8.12], [11.34, 7.19, 8.07], [1.86, 1.78, 7.99], [3.74, 3.96, 9.46], [5.35, 5.41, 10.43], [5.49, 8.1, 10.25], [7.88, 9.32, 10.34], [7.96, 12.0, 9.91], [12.71, 9.27, 10.06], [12.53, 12.15, 10.35], [10.23, 13.23, 10.34], [7.87, 3.7, 10.33], [3.01, 9.19, 10.09], [3.25, 11.78, 10.34], [10.27, 5.16, 10.37], [10.25, 7.98, 10.34], [5.55, 13.58, 10.4]]}, "notes_on_the_results": {"doubts": ["For As in place of Si, with one Si vacancy, at the interface: in r²SCAN and RPBE, the cell without the defect is magnetic, which may be an artefact.", "For As in place of Si, with one Si vacancy, at the interface: the final single point at its lowest form is magnetic, which lowers it by 0.14 eV in r²SCAN, and it wasn't relaxed in that state.", "For As in place of Si, with one Si vacancy, at the interface: the final single point at its highest point along [110] is magnetic, which lowers it by 0.26 eV in r²SCAN, and it wasn't relaxed in that state.", "For As in place of Si, with one Si vacancy, at the interface: the final single point at its highest point along the normal to [110] is magnetic, which lowers it by 0.26 eV in r²SCAN, and it wasn't relaxed in that state.", "At the interface a lone Si vacancy's lowest form has antisites in r²SCAN. Those weren't sought systematically beside the guest, so the pair may be only metastable, and its values don't compare with that vacancy's."]}, "run_times": ["search for forms and paths on the learned potential PET-MAD (258 atoms): 10,294 s on 16 vCPUs (AMD EPYC).", "r²SCAN relaxations of forms, paths and saddles in the DFT code, 31 runs (258 atoms): 15 to 375 s each on one H100.", "force constants on the learned potential PET-MAD, from which DFT's optimiser starts, 23 runs (258 atoms): 77 to 977 s each on 8 vCPUs (AMD EPYC, AMD EPYC 9755, Intel Xeon).", "search for forms and paths on the learned potential PET-MAD, 19 runs (95 to 258 atoms): 2 to 1,318 s each on 8 vCPUs (AMD EPYC, AMD EPYC 9755, Intel Xeon).", "r²SCAN single point, with a search for lower electronic states, in the DFT code, 10 runs (258 atoms): 154 to 255 s each on one H100.", "PBEsol stresses of the perfect crystal, for its lattice, in the DFT code (6 atoms): 76 s on 16 vCPUs (AMD EPYC).", "PBEsol single point, with a search for lower electronic states, in the DFT code, 3 runs (258 atoms): 130 to 207 s each on one H100.", "RPBE stresses of the perfect crystal, for its lattice, in the DFT code (6 atoms): 59 s on 16 vCPUs (AMD EPYC).", "RPBE single point, with a search for lower electronic states, in the DFT code, 3 runs (258 atoms): 109 to 183 s each on one H100.", "r²SCAN single point, with a search for lower electronic states, in the DFT code (259 atoms): 137 s on one H200.", "PBEsol single point, with a search for lower electronic states, in the DFT code (259 atoms): 158 s on one H200.", "RPBE single point, with a search for lower electronic states, in the DFT code (259 atoms): 99 s on one H200.", "r²SCAN relaxations of forms, paths and saddles in the DFT code, 10 runs (95 atoms): 162 to 955 s each on 8 vCPUs (AMD EPYC 9755).", "r²SCAN single point, with a search for lower electronic states, in the DFT code, 8 runs (95 to 96 atoms): 461 to 673 s each on 8 vCPUs (AMD EPYC, AMD EPYC 9755).", "PBEsol single point, with a search for lower electronic states, in the DFT code, 4 runs (95 to 96 atoms): 241 to 397 s each on 8 vCPUs (AMD EPYC, AMD EPYC 9755).", "RPBE single point, with a search for lower electronic states, in the DFT code, 4 runs (95 to 96 atoms): 206 to 304 s each on 8 vCPUs (AMD EPYC, AMD EPYC 9755)."]}